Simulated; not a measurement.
{"formula": "NiBSe3", "space_group": "C2/m", "property": "electronic permittivity and Born charges", "method": {"name": "HSE06 perturbation theory, with the ions held, on the structure from r²SCAN+rVV10", "program": "dft", "known_error": "In our tests of HSE06 on 19 crystals without moments, the electronic permittivity was typically 2% from the measured one, and at worst 35% too low."}, "notes": ["The indices and the reflectance, at normal incidence, hold well below the gap and above the vibrations, and the polarisability is by Clausius and Mossotti's relation. A single permittivity is a mean over directions, and the single index and the reflectance follow from the mean electronic permittivity. The principal indices are listed lowest first, and the birefringence is their spread.", "Tensors have x along a and y in the plane of a and b, and a Born tensor is that of the atom at its site's listed position, with a row for each direction of the field. An element's sites are numbered in the structure's order.", "The structure's stability wasn't tested in HSE06."], "caution": "Some of these results are doubtful; see the notes after them.", "structure": {"cell": {"a": 5.802, "b": 10.04, "c": 6.479, "beta": 107.37}, "sites": [["Ni", "4g", 0, 0.1666, 0], ["B", "4i", 0.4543, 0, 0.8637], ["Se", "4i", 0.2383, 0, 0.2329], ["Se", "8j", 0.2473, 0.3298, 0.2311]], "relaxed_in": "r²SCAN+rVV10", "starting_structure": "a calculated one, made by putting other elements into a structure from the Materials Project or the Crystallography Open Database and relaxing it with the learned potential PET-OMat"}, "values": {"electronic_permittivity": 15.8, "refractive_index": 3.97, "principal_refractive_indices": [2.876, 4.385, 4.456], "birefringence": 1.58, "reflectance_below_the_gap": 0.357, "electronic_polarisability_Å3_per_formula_unit": 17.9, "electronic_permittivity_tensor": [[19.9, 0, -0.08], [0, 19.2, 0], [-0.08, 0, 8.27]], "born_charges_e": [{"site": "Ni", "mean": 0.22, "tensor": [[0.62, 0, 0], [0, 0.52, 0], [0.01, 0, -0.47]]}, {"site": "B", "mean": 0.04, "tensor": [[0.26, 0, 0.04], [0, 0.25, 0], [-0.02, 0, -0.39]]}, {"site": "Se1", "mean": -0.21, "tensor": [[-0.4, 0, -1.11], [0, -0.32, 0], [-0.24, 0, 0.1]]}, {"site": "Se2", "mean": -0.03, "tensor": [[-0.24, 0.04, 0.54], [0.1, -0.22, -0.82], [0.13, -0.19, 0.38]]}]}, "ground_state": {"method": "r²SCAN+rVV10", "program": "dft", "energy_above_hull_meV_per_atom": 27, "magnetic_order": "none"}, "notes_on_the_results": {"notes": ["The DFT code puts the error of ε∞ from its k-points at 0.51, or 3.2% of its mean, which is within the 5% that we allow.", "Light that passes straight through the layers has indices of 4.385 and 4.455, which differ by 0.071.", "Where the gap without exact exchange is narrow or closed, as it is here, HSE06's electronic permittivity can be far off.", "The remaining notes are on the crystal's structure and ground state.", "In r²SCAN+rVV10, a gap as narrow as this crystal's is often half the real one, or less."]}, "run_times": {"this_property": ["HSE06 single point (10 atoms, 48 k-points): 15 s on 16 vCPUs (AMD EPYC).", "HSE06 DFPT permittivity and Born charges with their ground state (10 atoms, 48 k-points, 384-point k-mesh for the field's response in a reduced basis, 2×2×2 k-mesh for the exact exchange in that response): 22 min on 16 vCPUs (AMD EPYC).", "Together these used 5.9 vCPU-hours."]}}